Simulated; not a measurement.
{"formula": "Cs2HgSBr6", "space_group": "I4/mmm", "property": "relaxed structure and formation energy", "method": {"name": "r²SCAN+rVV10", "program": "dft"}, "notes": ["A learned potential took the relaxation's first steps, and DFT finished it. No distortion of lower symmetry was looked for, except any that an order of spins or orbitals brings, so the crystal may be unstable against one.", "The values with spin–orbit coupling rest on a further run, with no atom moved. All the others leave it out.", "The hull is built from a list of measured and predicted phases of these elements, in the same method. Most of those were relaxed by a learned potential and then loosely by DFT, which in a few left the potential's cell as it was.", "A label such as Br1 counts that element's sites, in the structure's order.", "Our list of phases has no other structure of this formula, so none was compared.", "The gap of a halide in r²SCAN+rVV10 is typically 25 to 35% too narrow, by our tests."], "values": {"formation_energy_eV_per_atom": -0.996, "energy_above_hull_meV_per_atom": 42, "cohesive_energy_eV_per_atom": 2.42, "band_gap_eV": 1.42, "gap_is_direct": false, "least_direct_gap_eV": 1.48, "density_g_per_cm3": 4.73, "volume_Å3_per_atom": 34.33, "magnetic_order": "none", "formation_energy_with_spin_orbit_eV_per_atom": -0.995, "band_gap_with_spin_orbit_eV": 1.42, "least_direct_gap_with_spin_orbit_eV": 1.48, "dimensions_of_bonding": 3, "is_polar": false, "nearest_neighbours_Å": {"Hg–Br": 2.49, "S–Br": 2.49, "Cs–Br": 3.91}, "neighbours": {"Cs": "12 Br (4 at 3.91 and 8 at 3.96 Å) [CsBr₁₂ cuboctahedron]", "Hg": "6 Br (2 at 2.49 and 4 at 3.01 Å, the nearest two 180° apart)", "S": "4 Br at 2.49 Å", "Br1": "1 Hg at 2.49 Å and 4 Cs at 3.91 Å", "Br2": "1 S at 2.49 Å, 1 Hg at 3.01 Å (S–Br–Hg 180°) and 4 Cs at 3.96 Å"}, "lowest_mixture_of_other_formulas": [{"formula": "CsHgBr3", "space_group": "C2/c", "share_of_atoms": 0.5, "formation_energy_eV_per_atom": -1.186, "structure_is_from": "the Materials Project"}, {"formula": "Cs2SBr6", "space_group": "Fm-3m", "share_of_atoms": 0.45, "formation_energy_eV_per_atom": -0.989, "structure_is_by_analogy": true}, {"formula": "S", "share_of_atoms": 0.05}], "energy_above_that_mixture_meV_per_atom": 42}, "structure": {"cell": {"a": 7.787, "c": 11.321}, "sites": [["Cs", "4d", 0, 0.5, 0.25], ["Hg", "2a", 0, 0, 0], ["S", "2b", 0, 0, 0.5], ["Br", "4e", 0, 0, 0.2198], ["Br", "8h", 0.2736, 0.2736, 0]], "relaxed_in": "r²SCAN+rVV10", "before_relaxation": {"source": "a calculated one from the Alexandria database", "space_group": "I4/mmm", "cell": {"a": 8.041, "c": 11.577}, "sites": [["Cs", "4d", 0, 0.5, 0.25], ["Hg", "2a", 0, 0, 0], ["S", "2b", 0, 0, 0.5], ["Br", "4e", 0, 0, 0.2172], ["Br", "8h", 0.2784, 0.2784, 0]]}}, "notes_on_the_results": {"notes": ["Through its 6 Br, Hg shares corners with 4 S. Through its 4 Br, S shares corners with 4 Hg. That count leaves out Cs.", "The formation energy is relative to bcc Cs, solid Hg, orthorhombic S₈ and solid Br₂.", "No moments survive from a start with parallel spins.", "The band gap is indirect, from a point near k = (0, 0, 0.64) to a point near k = (0.48, 0, 0). The least direct gap lies at a point near k = (0.59, 0, 0). Here k is in the reciprocal axes of the conventional cell."], "on_the_method": {"known_error": "On compounds with a large volume per atom in our tests, it missed measured formation enthalpies by 0.06 eV per atom and volumes by 1.7% on average. Its competing phases and elements may have used any of our builds. Put on one zero, their energies agreed within 0.13 meV per atom in nine of ten, but about one magnetic run in fifty ended in another state."}}, "run_times": {"relaxation_and_ground_state": ["The learned potential PET-MAD, first guess at the structure, which DFT may not use (10 atoms): 15 s on 4 vCPUs (Intel Xeon).", "r²SCAN+rVV10 single point, 3 runs (10 atoms): from 8 s (16 k-points) to 18 s (5×5×5 k-mesh) on 4 vCPUs (Intel Xeon), summing to 40 s.", "r²SCAN+rVV10 relaxation (10 atoms, 3×3×3 k-mesh, 7 steps): 19 s on 4 vCPUs (Intel Xeon).", "r²SCAN+rVV10 single point with band energies, 2 runs (10 atoms, 3×3×3 k-mesh): 10 s (bands at 12 k-points) and 16 s (bands at 31 k-points) on 4 vCPUs (Intel Xeon).", "r²SCAN+rVV10 single point with band energies (10 atoms, 3×3×3 k-mesh, bands at 51 k-points): 9 s on 16 vCPUs (Intel Xeon).", "r²SCAN+rVV10+SOC single point with band energies (10 atoms, 16 k-points, bands at 13 k-points): 10 s on 16 vCPUs (Intel Xeon).", "Together these used 12 vCPU-minutes."]}}